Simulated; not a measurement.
{"formula": "Sc2Ni4AlSi3", "space_group": "P-4m2", "property": "relaxed structure and formation energy", "method": {"name": "r²SCAN", "program": "dft", "known_error": "On alloys and other crystals with few anions or none in our tests, it missed measured formation enthalpies by 0.05 eV per atom and volumes by 1.5% on average. Its competing phases and elements may have used any of our builds. Put on one zero, their energies agreed within 0.13 meV per atom in nine of ten, but about one magnetic run in fifty ended in another state."}, "notes": ["A learned potential took the relaxation's first steps, and DFT finished it. No distortion of lower symmetry was looked for, except any that an order of spins or orbitals brings, so the crystal may be unstable against one.", "The hull is built from a list of measured and predicted phases of these elements, in the same method. Most of those were relaxed by a learned potential and then loosely by DFT, which in a few left the potential's cell as it was.", "In our tests the cohesive energies of 22 transition metals missed by 0.4 eV per atom on average, and a compound carries its elements' errors in proportion.", "The states at the Fermi level are averaged over about 0.1 eV.", "A label such as Ni1 counts that element's sites, in the structure's order.", "The formation energy is relative to hcp Sc (ferromagnetic in r²SCAN, unlike the real metal; the moments lower that metal by about 40 meV per Sc atom), ferromagnetic fcc Ni, fcc Al and diamond Si.", "Our list of phases has no other structure of this formula, so none was compared."], "structure": {"cell": {"a": 3.798, "c": 9.639}, "sites": [["Sc", "2g", 0, 0.5, 0.2464], ["Ni", "1a", 0, 0, 0], ["Ni", "1b", 0.5, 0.5, 0], ["Ni", "2g", 0, 0.5, 0.6404], ["Al", "1c", 0.5, 0.5, 0.5], ["Si", "1d", 0, 0, 0.5], ["Si", "2g", 0, 0.5, 0.8689]], "relaxed_in": "r²SCAN", "before_relaxation": {"source": "a calculated one from the Alexandria database", "space_group": "P-4m2", "cell": {"a": 3.837, "c": 9.659}, "sites": [["Sc", "2g", 0, 0.5, 0.2465], ["Ni", "1a", 0, 0, 0], ["Ni", "1b", 0.5, 0.5, 0], ["Ni", "2g", 0, 0.5, 0.6401], ["Al", "1c", 0.5, 0.5, 0.5], ["Si", "1d", 0, 0, 0.5], ["Si", "2g", 0, 0.5, 0.8691]]}}, "values": {"formation_energy_eV_per_atom": -0.777, "energy_above_hull_meV_per_atom": 34, "cohesive_energy_eV_per_atom": 5.2, "band_gap_eV": 0.0, "states_at_fermi_level_per_eV_per_atom": 0.56, "unenhanced_sommerfeld_coefficient_mJ_per_K2_per_mol_of_atoms": 1.32, "density_g_per_cm3": 5.21, "volume_Å3_per_atom": 13.91, "magnetic_order": "none", "dimensions_of_bonding": 3, "is_polar": false, "nearest_neighbours_Å": {"Ni–Si": 2.2, "Ni–Al": 2.33, "Sc–Ni": 2.9}, "neighbours": {"Sc": "8 Ni (4 at 2.90 and 4 at 3.04 Å), 6 Si (4 at 2.91 and 2 at 3.10 Å) and 2 Al at 3.10 Å", "Ni1 and Ni2": "4 Si at 2.28 Å, 4 Ni at 2.69 Å and 4 Sc at 3.04 Å [distorted cuboctahedron]", "Ni3": "3 Si (1 at 2.20 and 2 at 2.33 Å), 2 Al at 2.33 Å and 4 Sc at 2.90 Å", "Al": "4 Ni at 2.33 Å, 4 Si at 2.69 Å and 4 Sc at 3.10 Å [distorted cuboctahedron]", "Si1": "4 Ni at 2.33 Å, 4 Al at 2.69 Å and 4 Sc at 3.10 Å [distorted cuboctahedron]", "Si2": "5 Ni (1 at 2.20 and 4 at 2.28 Å) and 4 Sc at 2.91 Å"}, "shortest_distances_of_other_pairs_Å": {"Si–Si": 3.69, "Sc–Sc": 3.8, "Al–Al": 3.8}, "lowest_mixture_of_other_formulas": [{"formula": "Sc3Ni4Si4", "space_group": "Immm", "share_of_atoms": 0.55, "formation_energy_eV_per_atom": -0.863, "structure_is_from": "the Materials Project"}, {"formula": "ScNi2Si2", "space_group": "I4/mmm", "share_of_atoms": 0.25, "formation_energy_eV_per_atom": -0.806, "structure_is_from": "the Materials Project"}, {"formula": "NiAl", "space_group": "Pm-3m", "share_of_atoms": 0.2, "formation_energy_eV_per_atom": -0.676, "structure_is_from": "the Materials Project"}], "energy_above_that_mixture_meV_per_atom": 34}, "notes_on_the_results": {"notes": ["Weak moments appear on a coarse mesh of k-points, but not on the finest."]}, "run_times": {"relaxation_and_ground_state": ["The learned potential PET-OMat, first guess at the structure, which DFT may not use (10 atoms): 11 s on 4 vCPUs (AMD EPYC).", "r²SCAN single point, 10 runs: from 12 s (10 atoms, 256 k-points, light settings) to 71 s (20 atoms, 128 k-points, spin-polarised, light settings) on 4 vCPUs (AMD EPYC), summing to 6.0 min.", "r²SCAN single point, 8 runs (spin-polarised): from 21 s (20 atoms, 324 k-points) to 42 s (20 atoms, 128 k-points, light settings) on 16 vCPUs (AMD EPYC), summing to 4.4 min.", "r²SCAN relaxation, 6 runs: from 15 s (10 atoms, 648 k-points, 4 steps) to 57 s (20 atoms, 324 k-points, spin-polarised, 5 steps) on 16 vCPUs (AMD EPYC), summing to 3.6 min.", "r²SCAN single point with band energies (10 atoms, 324 k-points, bands at 160 k-points): 11 s on 16 vCPUs (AMD EPYC).", "Together these used 2.6 vCPU-hours."]}}